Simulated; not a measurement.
{"series": "Hf on Ge's site in different crystals, at a charge of 0, as a scatterer of heat", "what_changes": "the host, in order of its own conductivity", "about": "These values are gathered from the members' own records, and the series may have further members that aren't given here. A pair of members is compared in the methods that have both. The methods disagree on it if two put it in opposite orders, each by more than any stated margin, and it's otherwise too close to tell if one is within that margin. Signs are counted likewise. A percentage is null where the mean size is within the margin. Agreement between methods doesn't show that they're right.", "quantities": [{"quantity": "the thermal resistivity that 1e20 defects per cm³ add at 300 K, in m K/kW", "methods_and_checks": ["Each value is from VASP's force constants in that method, our T-matrix for one defect, and phono3py's Boltzmann equation, with our own sum over the three lowest branches. HSE06 and PBEsol take part of their force constants from r²SCAN, so the three aren't independent. Scattering by free carriers is left out, and for dopants that give them the measured added resistivity is typically four times r²SCAN's. For other impurities r²SCAN's is typically off by a factor of 1.6, either way. Both missed our pass mark of 1.5. Defects nearly always lower the conductivity, so the tally of signs says little here."], "members": [{"member": "rutile GeO2", "r²SCAN": 7.87, "HSE06": 7.92, "PBEsol": 8.26}, {"member": "Ge", "r²SCAN": 19.1, "HSE06": 18.6, "PBEsol": 25.8}, {"member": "ordered SiGe", "r²SCAN": 21.0, "HSE06": 19.8, "PBEsol": 23.5}], "agreement": {"all methods": {"on_each_member's_sign": {"agree": 3, "disagree": 0}, "on_each_pair's_order": {"agree": 2, "disagree": 1}}, "HSE06 against r²SCAN": {"on_each_member's_sign": {"agree": 3, "disagree": 0}, "on_each_pair's_order": {"agree": 3, "disagree": 0}, "mean_difference": -0.55, "mean_absolute_difference_as_percent_of_the_mean_size": 3.6, "mean_absolute_difference_in_changes_between_members_as_percent_of_their_mean_size": 9.5}, "PBEsol against r²SCAN": {"on_each_member's_sign": {"agree": 3, "disagree": 0}, "on_each_pair's_order": {"agree": 2, "disagree": 1}, "mean_difference": 3.2, "mean_absolute_difference_as_percent_of_the_mean_size": 20.0, "mean_absolute_difference_in_changes_between_members_as_percent_of_their_mean_size": 48.1}}}, {"quantity": "the fall in the conductivity, as a mean over directions, at 300 K with 1e20 defects per cm³, in per cent", "methods_and_checks": ["Each value is from VASP's force constants in that method, our T-matrix for one defect, and phono3py's Boltzmann equation, with our own sum over the three lowest branches. HSE06 and PBEsol take part of their force constants from r²SCAN, so the three aren't independent. Scattering by free carriers is left out, and for dopants that give them the measured added resistivity is typically four times r²SCAN's. For other impurities r²SCAN's is typically off by a factor of 1.6, either way. Both missed our pass mark of 1.5. Defects nearly always lower the conductivity, so the tally of signs says little here."], "members": [{"member": "rutile GeO2", "r²SCAN": 29.5, "HSE06": 29.0, "PBEsol": 27.0}, {"member": "Ge", "r²SCAN": 52.6, "HSE06": 54.3, "PBEsol": 55.6}, {"member": "ordered SiGe", "r²SCAN": 72.9, "HSE06": 72.5, "PBEsol": 71.6}], "agreement": {"margin": 1.0, "all methods": {"on_each_member's_sign": {"agree": 3, "disagree": 0}, "on_each_pair's_order": {"agree": 3, "disagree": 0}}, "HSE06 against r²SCAN": {"on_each_member's_sign": {"agree": 3, "disagree": 0}, "on_each_pair's_order": {"agree": 3, "disagree": 0}, "mean_difference": 0.267, "mean_absolute_difference_as_percent_of_the_mean_size": 1.7, "mean_absolute_difference_in_changes_between_members_as_percent_of_their_mean_size": 5.1}, "PBEsol against r²SCAN": {"on_each_member's_sign": {"agree": 3, "disagree": 0}, "on_each_pair's_order": {"agree": 3, "disagree": 0}, "mean_difference": -0.267, "mean_absolute_difference_as_percent_of_the_mean_size": 4.4, "mean_absolute_difference_in_changes_between_members_as_percent_of_their_mean_size": 12.7}}}, {"quantity": "the guest's mean stiffness against being moved alone, as a change in per cent from that of the atom that it replaces", "methods_and_checks": ["Each value is from VASP's force constants in that method, our T-matrix for one defect, and phono3py's Boltzmann equation, with our own sum over the three lowest branches. HSE06 and PBEsol take part of their force constants from r²SCAN, so the three aren't independent. Scattering by free carriers is left out, and for dopants that give them the measured added resistivity is typically four times r²SCAN's. For other impurities r²SCAN's is typically off by a factor of 1.6, either way. Both missed our pass mark of 1.5."], "members": [{"member": "rutile GeO2", "r²SCAN": -2.0, "HSE06": 0.0, "PBEsol": 1.0}, {"member": "Ge", "r²SCAN": 9.0, "HSE06": 4.0, "PBEsol": 8.0}, {"member": "ordered SiGe", "r²SCAN": 0.0, "HSE06": -3.0, "PBEsol": -1.0}], "agreement": {"margin": 2.0, "all methods": {"on_each_member's_sign": {"agree": 1, "disagree": 0, "too_close_to_tell": 2}, "on_each_pair's_order": {"agree": 2, "disagree": 0, "too_close_to_tell": 1}}, "HSE06 against r²SCAN": {"on_each_member's_sign": {"agree": 1, "disagree": 0, "too_close_to_tell": 2}, "on_each_pair's_order": {"agree": 2, "disagree": 0, "too_close_to_tell": 1}, "mean_difference": -2.0, "mean_absolute_difference_as_percent_of_the_mean_size": 90.9, "mean_absolute_difference_in_changes_between_members_as_percent_of_their_mean_size": 63.6}, "PBEsol against r²SCAN": {"on_each_member's_sign": {"agree": 1, "disagree": 0, "too_close_to_tell": 2}, "on_each_pair's_order": {"agree": 2, "disagree": 0, "too_close_to_tell": 1}, "mean_difference": 0.333, "mean_absolute_difference_as_percent_of_the_mean_size": 45.5, "mean_absolute_difference_in_changes_between_members_as_percent_of_their_mean_size": 36.4}}}]}